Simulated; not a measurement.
{"formula": "Mg2ZnP2", "space_group": "P3m1", "property": "point defect", "of": {"defect": "O on P's site", "site": ["P", "1c", "2/3", "1/3", 0.1335]}, "method": {"name": "HSE06 supercell at one k-point, with the atoms held where r²SCAN left them after a search in PBEsol, and corrected for its size", "program": "VASP 6.6.1, with our DFT code for the band gap and the permittivities, and pydefect 0.10.1 for the correction"}, "notes": ["Charges from +1 to −1 were calculated, in a supercell of 50 atoms whose images lie 9.6 Å apart. There, at one mean-value k-point, away from Γ, VASP relaxed twelve defect structures with PBEsol, and then, with r²SCAN, the best at each charge that the defect held. A relaxation stops, often at its first step in the second functional, once it is predicted to gain under 4 meV more in the first or 8 meV in the second, and that gain is counted. One that runs out of steps may have up to 50 meV left. The size correction (after Kumagai and Oba) uses a static permittivity of 22 to 26 by axis. Of two sites it is on the one that is lowest at a charge of +1, by 1.84 eV in PBEsol. Its other charges were started only there, and on another site its levels may differ.", "Only the nearest neighbours are listed, so longer bonds may be left out.", "The remaining notes are on the crystal's structure and ground state.", "The gap in r²SCAN is typically 20 to 30% too narrow, by our tests."], "values": {"host_band_gap_eV": 1.65, "stable_charges": [1, -1], "transition_levels": [{"charges": "+1/-1", "above_valence_band_eV": 1.5, "below_conduction_band_eV": 0.15}]}, "structure": {"cell": {"a": 4.015, "c": 6.551}, "sites": [["Mg", "1a", 0, 0, 0], ["Mg", "1b", "1/3", "2/3", 0.3596], ["Zn", "1c", "2/3", "1/3", 0.7272], ["P", "1a", 0, 0, 0.6099], ["P", "1c", "2/3", "1/3", 0.1335]], "relaxed_in": "r²SCAN", "starting_structure": "a calculated one from the Materials Project"}, "ground_state": {"method": "r²SCAN", "program": "our DFT code", "energy_above_hull_meV_per_atom": 15, "magnetic_order": "none"}, "notes_on_the_results": {"notes": ["VASP then ran HSE06 on three of the defect's structures and on the perfect cell, with the atoms held. Those are the states that were stable in r²SCAN or might become so, and the hybrid hasn't tested any other charge. The valence-band top is the perfect cell's highest level, moved by r²SCAN's step from its k-point to the true top, and the gap of 1.7 eV is HSE06's by our DFT code.", "As the Fermi level rises through the gap, the defect's charge goes from +1 to −1. (+1/−1) lies 1.50 eV above the valence-band top and 0.15 eV below the conduction-band bottom. It takes more than one electron at once (negative U), and there the charge 0 lies 0.14 eV higher by a hydrogen-like estimate.", "Counting from the valence-band top, the study from r²SCAN's energies, in the same gap, has (+1/−1) at 1.53 eV.", "At a charge of +1, it has 3 Mg at 1.96 Å, where P had 6 Mg at 2.48 to 2.75 Å and 1 Zn at 2.66 Å (of which 3 Mg are now 3.26 to 3.30 Å away and 1 Zn is now 3.05 Å away), and lies 0.4 Å off the site, and one Zn atom has moved 0.8 Å away from the defect's site. At a charge of −1, it has 5 Mg at 2.06 to 2.32 Å, where P had 6 Mg at 2.48 to 2.75 Å and 1 Zn at 2.66 Å (of which 1 Mg is now 3.13 Å away and 1 Zn is now 3.37 Å away), and lies 0.5 Å off the site."], "on_the_method": {"known_error": "Twenty donors' levels were 0.13 eV from measured ones on average, but the eight deeper than 0.1 eV were 0.3 off and the worst 1.2."}}, "run_times": {"this_property": ["Our DFT code, r²SCAN single point (5 atoms, 144 k-points): 5 s on 4 vCPUs (AMD EPYC).", "Our DFT code, HSE06 single point with band energies (5 atoms, 196 k-points, bands at 3 k-points): 33 s on 16 vCPUs (AMD EPYC).", "Our DFT code, r²SCAN single point with band energies (5 atoms, 243 k-points, bands at 4 k-points): 6 s on 4 vCPUs (AMD EPYC).", "Our DFT code, r²SCAN DFPT Γ-point phonons, permittivity and Born charges with their ground state (5 atoms, 196 k-points, 600-point k-mesh for the density and further k-points of its own for the field's response): 52 s on 4 vCPUs (AMD EPYC 9R45).", "pydefect, finite-size charge corrections, 13 runs: 2 to 3 s each on 4 vCPUs (AMD EPYC), summing to 32 s.", "Its runs, timed or not, include those on the perfect crystal, and the semilocal search for the defect's structures."]}}